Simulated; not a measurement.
{"title": "On fluorinated monoclinic ZrO₂(-111), with 18.0 F per nm², one Zr atom takes 2 hfac in exchange for the surface's halide", "sort": "ligand exchange", "process": "A model of a step in thermal atomic layer etching. Materials and reagents are varied systematically, so this pair needn't be a known or workable etch.", "surface": "fluorinated monoclinic ZrO₂(-111), with 18.0 F per nm². The reacting atom is one of the top Zr atoms, chosen for its bonds to F. As prepared it has 5 F and 3 O as neighbours, of which 1 F is terminal. But the starting surface here is a rebuilt form that a search found, 0.85 eV below the prepared one in r²SCAN+rVV10, in which the Zr atom has already come out onto the surface, 6.4 Å from its site, and has 6 F as neighbours. An O and an F have also traded sites 8 Å from that atom, which gives 0.2 eV of that gain.", "notation": "Each energy is that of its equation's right side less the left, so it's negative where energy is released. What isn't in square brackets is a gas. hfac is hexafluoroacetylacetonate.", "series": [{"series": "On fluorides and fluorinated surfaces, a metal atom takes 2 hfac in exchange for the surface's halide", "what_changes": "the surface", "here": "fluorinated monoclinic ZrO₂(-111), with 18.0 F per nm²"}, {"series": "On fluorinated monoclinic ZrO₂(-111), with 18.0 F per nm², one Zr atom takes 2 of an anionic ligand in exchange for the surface's halide", "what_changes": "the ligand", "here": "hfac"}, {"series": "On fluorinated monoclinic ZrO₂(-111), with 18.0 F per nm², one Zr atom takes one hfac after another", "what_changes": "their number", "here": 2}], "method": {"slab": "The slab was cut from the bulk crystal, with 3 trilayers, of which the lowest is held. Some of the top layer's O were each exchanged for two F, at places that were sought with the learned potential PET-MAD and ranked in r²SCAN+rVV10. That layer is an oxyfluoride, with about a quarter of the F below the surface. Its back has the same ending, which is held too. For this record DFT relaxed all but the 48 held atoms of the slab's 132 (Zr₃₆O₄₈F₄₈), in a periodic cell of 11.97 by 12.18 Å at 114° (1.33 nm²) that is 30 Å high.", "dft": "Plane-wave PAW DFT in our DFT code, with a cutoff of 570 eV (around which the plane waves fade out), the Γ point alone, Gaussian smearing of 0.02 eV and a dipole correction. Each gas is one molecule in a box, at the same cutoff. Structures were converged on r²SCAN+rVV10's own forces, to 0.03 eV/Å unless a doubt says otherwise, by our optimiser, in which a learned potential only chooses the next point. Each energy is then a single point with a search for lower electronic states, magnetic ones included. The values in HSE06-D3(BJ), rev-vdW-DF2, RPBE and ωB97M-V are such single points on r²SCAN+rVV10's structures, and not those methods' own minima or saddles. RPBE has no dispersion term, so can put a state that dispersion binds, as it does a large adsorbed molecule, far too high.", "search": "Each changed surface was searched with the potential PET-MAD-S 1.6, learned from r²SCAN without spin, with D3(BJ) added, in 528 to 768 relaxations from random starts, short hot dynamics, ligands placed anew and hops of anions. Only forms in which every ligand is whole and bonded to the reacting atom, and no other metal atom has moved by over 1.6 Å, were counted. Those counts include a deeper search, from new starts and with more moves of anions, for the starting surface, the surface with 1 hfac on its Zr atom and 1 F fewer, the surface with 2 hfac on its Zr atom and 2 F fewer and the surface without its Zr atom and 4 F. The prepared surface stays the start unless DFT puts another form over 0.1 eV lower. For the surface with 2 hfac on its Zr atom and 2 F fewer, DFT also relaxed a form that was found from another start, or on the matching slab of Hf. A further search began from a form of the state before that DFT had relaxed. The vacancy was also searched without the limit on moves, which found nothing over 0.1 eV below the given form. More starts were then made from these states' forms and their relatives' (with other ligands, or more or fewer, on this slab or a like one), and most were first relaxed and ranked with a second learned potential. Such a start led DFT to the given form of [the starting surface], [the surface with 1 hfac on its Zr atom and 1 F fewer] and [the surface without its Zr atom and 4 F]. This record's counts and times leave out that ranking, and the starts that weren't kept. Molecules' shapes and spins were searched with the learned potential OrbMol-v2. DFT relaxed the lowest one or few of each, and its own lowest is given. A lower form may exist."}, "known_errors": ["This sort missed our check against the temperatures at which chlorosilanes and TiCl₄ begin to etch fluoride powders, which tests only an order. Over 17 cases, the energy of an atom's whole removal from one flat face in r²SCAN+rVV10 put 28 of 38 like pairs (74%) in the measured order, where the mark was 75% and chance gives 50%. Those cases rest on seven slabs, and no other ligand or sort of surface was tested.", "A search with twice the effort and another seed led DFT to a form of one of the changed surfaces over 0.1 eV lower in 11 of 46 repeated cases (by up to 1.33 eV). Those repeats were made without any deeper search. On halides, slabs with 1.5 to 2.1 times the atoms changed 12 cases' energies by 0.076 eV on average (2.1% of their mean size), and by at most 0.22. VASP, on the same structures and where it found the same total moments, changed 26 cases' energies by 0.035 eV on average (1.3% of their mean size), and by at most 0.18. A finer k-mesh changed 24 cases' energies by 0.007 eV on average (0.2% of their mean size), and by at most 0.08.", "With two or more ligands on the atom, one search alone can miss a far lower form. ", "Molecules and crystals passed our check of the changes between like cases, against measured or tabulated enthalpies, which include the vibrations that these energies lack. r²SCAN+rVV10's mean errors, with their shares of the enthalpies' mean size, were 0.17 eV (5%) for 19 sublimations of halides, 0.10 eV (9%) for 13 gaseous dimers and adducts, 0.31 eV (33%) for 9 gas reactions that each exchange two to four F for Cl (half of it from InF₃ alone) and 0.33 eV (35%) for 4 reactions that form gaseous acetylacetonates. In the first two groups its values mostly lie above the enthalpies. On r²SCAN+rVV10's structures the four shares were 4, 8, 50 and 52% in HSE06-D3(BJ); 11, 10, 39 and 46% in rev-vdW-DF2; 43, 42, 41 and 53% in RPBE; 4, 5, 35 and 24% in ωB97M-V.", "Energies are electronic ones, extrapolated to no smearing, with no zero-point, thermal or entropy terms and no spin–orbit coupling. They hold for this slab and coverage, and the slab's size wasn't varied for this case.", "These are differences between minima. No barrier was calculated, nor any decomposition of the ligands, and each gas is the one written molecule, though some would condense or form larger ones."], "doubts": ["Some of these results are doubtful; see the notes after them."], "values": [{"quantity": "energy to take up the last ligand from its acid", "definition": "[the surface with 1 hfac on its Zr atom and 1 F fewer] + Hhfac → [the surface with 2 hfac on its Zr atom and 2 F fewer] + HF", "eV": {"r²SCAN+rVV10": -0.5, "HSE06-D3(BJ)": -0.47, "rev-vdW-DF2": -0.31, "RPBE": 0.44, "ωB97M-V": -0.54}, "agreement": "The 4 methods with dispersion agree on the sign, and span 0.23 eV, or 46% of r²SCAN+rVV10's value. RPBE, without dispersion, has the opposite sign to r²SCAN+rVV10."}, {"quantity": "energy for the atom to leave with its ligands", "definition": "[the surface with 2 hfac on its Zr atom and 2 F fewer] → [the surface without its Zr atom and 4 F] + ZrF₂(hfac)₂", "eV": {"r²SCAN+rVV10": 3.38, "HSE06-D3(BJ)": 3.16, "rev-vdW-DF2": 2.48, "RPBE": -0.32, "ωB97M-V": 3.48}, "agreement": "The 4 methods with dispersion agree on the sign, and span 1.00 eV, or 30% of r²SCAN+rVV10's value. RPBE, without dispersion, has the opposite sign to r²SCAN+rVV10."}, {"quantity": "energy for the atom to leave as its plain halide", "definition": "[the starting surface] → [the surface without its Zr atom and 4 F] + ZrF₄", "eV": {"r²SCAN+rVV10": 2.66, "HSE06-D3(BJ)": 2.46, "rev-vdW-DF2": 2.09, "RPBE": 0.89, "ωB97M-V": 2.71}, "agreement": "The 4 methods with dispersion agree on the sign, and span 0.62 eV, or 23% of r²SCAN+rVV10's value. RPBE, without dispersion, has the same sign as r²SCAN+rVV10."}, {"quantity": "energy of the whole removal from this site", "definition": "[the starting surface] + 2 Hhfac → [the surface without its Zr atom and 4 F] + ZrF₂(hfac)₂ + 2 HF", "eV": {"r²SCAN+rVV10": 2.24, "HSE06-D3(BJ)": 2.12, "rev-vdW-DF2": 1.89, "RPBE": 1.31, "ωB97M-V": 2.19}, "agreement": "The 4 methods with dispersion agree on the sign, and span 0.35 eV, or 16% of r²SCAN+rVV10's value. RPBE, without dispersion, has the same sign as r²SCAN+rVV10."}], "notes": ["With 1 hfac, 1 of the surface's own O has changed site. That state's energy includes this, on which the methods can differ much.", "With 1 hfac, the Zr atom has moved 6.4 Å from its place in the rebuilt surface.", "With 2 hfac, 1 of the surface's own O has changed site. That state's energy includes this, on which the methods can differ much."], "states": {"about": "All of these are r²SCAN+rVV10's, unless a key names another method. An atom's number is its place in the cell, and a bonded neighbour is any atom within about 1.3 times the sum of the covalent radii. A slab's gap and edges are those of the whole thin slab at its k-points, surface states and underside included, so they aren't the material's own. Where a molecule has no bound empty level, its LUMO is a state of its box. The dipole is the whole cell's, and is positive where its positive end is on top. Numbers differ from state to state. Positions are those of the reacting atom, its ligands and their bonded neighbours, or of the atoms around a vacancy, with the vacuum along +z.", "each": [{"state": "the starting surface", "formula": "Zr₃₆O₄₈F₄₈", "other_starts_relaxed_by_dft_lie_higher_by_eV": [0.19, 0.33, 0.33, 0.37, 0.37, 0.43, 0.43, 0.85], "bonded_neighbours_Å": {"Zr112": "F128 1.89, F131 1.89, F95 1.90, F124 2.22, F130 2.22, F127 2.24"}, "bonds_that_tie_it_to_the_surface_Å": {"Zr112": [2.22, 2.22, 2.24]}, "bader_charges_e": {"Zr112": 2.82}, "gap_eV": {"r²SCAN+rVV10": 4.6, "HSE06-D3(BJ)": 5.74}, "band_edges_from_the_vacuum_eV": {"r²SCAN+rVV10": {"highest_filled": -9.79, "lowest_empty": -5.18}, "HSE06-D3(BJ)": {"highest_filled": -10.65, "lowest_empty": -4.91}}, "dipole_e_Å": -0.2, "positions_Å": "F95 0.27 -3.77 18.82; Zr112 -0.48 -2.16 18.16; F124 -1.20 -0.70 16.65; F127 0.88 -2.41 16.40; F128 -1.99 -1.82 19.26; F130 -1.85 -3.40 16.92; F131 0.73 -0.84 18.77"}, {"state": "the surface with 1 hfac on its Zr atom and 1 F fewer", "formula": "Zr₃₆C₅HO₅₀F₅₃", "other_starts_relaxed_by_dft_lie_higher_by_eV": [0.24, 0.25, 0.25, 0.61, 0.65, 1.3, 1.31, 1.37, 1.37], "bonded_neighbours_Å": {"Zr112": "F101 1.88, F131 2.13, F125 2.18, F121 2.19, F128 2.20, O132 2.12, O144 2.12"}, "bonds_that_tie_it_to_the_surface_Å": {"Zr112": [2.13, 2.18, 2.19, 2.2]}, "ligands'_bonds_to_metal_atoms_Å": ["hfac: O132–Zr112 2.12, O144–Zr112 2.12"], "rise_from_its_starting_place_Å": -0.41, "bader_charges_e": {"Zr112": 2.83, "O132": -1.2, "O144": -1.2, "sum over the ligands": -0.62}, "gap_eV": {"r²SCAN+rVV10": 3.34, "HSE06-D3(BJ)": 4.12}, "dipole_e_Å": 0.13}, {"state": "the surface with 2 hfac on its Zr atom and 2 F fewer", "formula": "Zr₃₆C₁₀H₂O₅₂F₅₈", "other_starts_relaxed_by_dft_lie_higher_by_eV": [0.15, 0.15, 0.19, 0.19, 0.22, 1.5, 1.5, 1.5, 1.6], "bonded_neighbours_Å": {"Zr112": "F120 2.08, F100 2.10, F128 2.14, O145 2.11, O131 2.11, O157 2.11, O143 2.13"}, "bonds_that_tie_it_to_the_surface_Å": {"Zr112": [2.08, 2.1, 2.14]}, "ligands'_bonds_to_metal_atoms_Å": ["hfac: O131–Zr112 2.11, O143–Zr112 2.13", "hfac: O145–Zr112 2.11, O157–Zr112 2.11"], "rise_from_its_starting_place_Å": -0.16, "bader_charges_e": {"Zr112": 2.81, "O131": -1.21, "O143": -1.2, "O145": -1.21, "O157": -1.2, "sum over the ligands": -1.22}, "gap_eV": {"r²SCAN+rVV10": 3.18, "HSE06-D3(BJ)": 4.02}, "band_edges_from_the_vacuum_eV": {"r²SCAN+rVV10": {"highest_filled": -7.72, "lowest_empty": -4.54}, "HSE06-D3(BJ)": {"highest_filled": -8.23, "lowest_empty": -4.2}}, "dipole_e_Å": 1.01, "positions_Å": "F100 -1.04 -0.65 16.57; Zr112 -0.27 -1.98 18.00; F120 0.90 -2.52 16.37; F128 -1.65 -3.17 16.88; O131 -2.04 -1.87 19.14; C132 -2.86 -2.80 19.41; C133 -4.29 -2.29 19.61; F134 -5.14 -3.27 19.95; F135 -4.71 -1.75 18.46; F136 -4.32 -1.36 20.56; C137 -2.57 -4.15 19.50; C138 -1.26 -4.59 19.32; C139 -0.89 -6.06 19.55; F140 -0.19 -6.52 18.52; F141 -1.98 -6.82 19.71; F142 -0.14 -6.15 20.66; O143 -0.27 -3.86 19.00; H144 -3.35 -4.86 19.74; O145 1.67 -2.06 18.81; C146 2.56 -1.19 19.07; C147 3.93 -1.80 19.38; F148 3.80 -2.64 20.42; F149 4.83 -0.88 19.70; F150 4.36 -2.50 18.33; C151 2.34 0.18 19.15; C152 1.04 0.65 19.06; C153 0.75 2.13 19.36; F154 1.81 2.89 19.11; F155 0.46 2.24 20.67; F156 -0.29 2.57 18.67; O157 0.01 -0.06 18.83; H158 3.17 0.86 19.32"}, {"state": "Hhfac", "formula": "C₅H₂O₂F₆", "bonded_neighbours_Å": {"H1": "O14 1.01"}, "bader_charges_e": {"H1": 0.65, "O14": -1.16}}, {"state": "HF", "formula": "HF", "bonded_neighbours_Å": {"H1": "F2 0.92"}, "bader_charges_e": {"H1": 0.72, "F2": -0.72}}, {"state": "the surface without its Zr atom and 4 F", "formula": "Zr₃₅O₄₈F₄₄", "other_starts_relaxed_by_dft_lie_higher_by_eV": [0.06, 0.09, 0.1, 0.12, 0.15, 1.17, 1.21, 1.3, 1.33, 1.37], "bonded_neighbours_Å": {"F123": "Zr105 1.89", "F126": "Zr111 1.89", "F121": "Zr102 1.89", "Zr105": "F123 1.89, F99 2.23, O92 2.12, O109 2.15, O89 2.19, O86 2.23, O79 2.25", "F124": "Zr106 1.90", "Zr112": "F127 1.88, F117 2.12, F100 2.24, F114 2.41, O85 2.06, O109 2.15, O89 2.16", "Zr106": "F124 1.90, F119 2.19, O88 2.11, O108 2.13, O85 2.16, O91 2.25, O80 2.30"}, "gap_eV": {"r²SCAN+rVV10": 4.55, "HSE06-D3(BJ)": 5.69}, "dipole_e_Å": 0.01, "positions_Å": "Zr105 8.45 9.46 14.56; Zr106 14.61 13.20 14.60; Zr112 11.37 10.92 15.24; F121 5.50 10.90 16.69; F123 8.24 9.57 16.44; F124 14.81 12.93 16.47; F126 4.81 7.33 17.01"}, {"state": "ZrF₂(hfac)₂", "formula": "ZrC₁₀H₂O₄F₁₄", "bonded_neighbours_Å": {"Zr1": "F3 1.90, F2 1.90, O16 2.12, O18 2.12, O4 2.22, O30 2.22"}, "bader_charges_e": {"Zr1": 2.78, "F2": -0.69, "F3": -0.69, "O4": -1.22, "O16": -1.22, "O18": -1.22, "O30": -1.22}, "homo_lumo_gap_eV": {"r²SCAN+rVV10": 3.31, "HSE06-D3(BJ)": 4.14}, "positions_Å": "Zr1 11.01 10.94 8.13; F2 10.39 11.40 6.39; F3 12.82 10.41 7.86; O4 8.96 11.22 8.95; C5 8.18 10.42 9.53; C6 7.02 11.11 10.26; F7 7.51 11.89 11.23; F8 6.18 10.23 10.82; F9 6.33 11.87 9.41; C10 8.29 9.03 9.57; C11 9.33 8.39 8.90; C12 9.39 6.86 8.86; F13 9.35 6.44 7.59; F14 8.37 6.30 9.52; F15 10.53 6.44 9.41; O16 10.29 8.95 8.29; H17 7.55 8.44 10.07; O18 11.27 12.94 8.75; C19 11.21 13.55 9.86; C20 11.26 15.08 9.71; F21 10.25 15.50 8.96; F22 12.41 15.44 9.12; F23 11.19 15.70 10.90; C24 11.11 12.98 11.11; C25 11.15 11.59 11.25; C26 11.05 10.97 12.66; F27 10.99 11.89 13.62; F28 12.10 10.18 12.89; F29 9.94 10.22 12.72; O30 11.26 10.75 10.33; H31 11.04 13.61 11.98"}, {"state": "ZrF₄", "formula": "ZrF₄", "bonded_neighbours_Å": {"Zr1": "F5 1.90, F3 1.90, F2 1.90, F4 1.90"}, "bader_charges_e": {"Zr1": 2.75, "F5": -0.69}}]}, "notes_on_the_results": {"doubts": ["In the surface with 1 hfac on its Zr atom and 1 F fewer, 4 atoms that lay over 6 Å from the site have moved by over 0.9 Å, so its energy includes a wider rearrangement, and may depend on the cell.", "In the surface with 2 hfac on its Zr atom and 2 F fewer the ligands come within 2.9 Å of their periodic images, so its energy is that of a crowded layer."]}, "run_times": ["r²SCAN+rVV10 relaxation in our DFT code, with the learned potential PET-MAD choosing the steps, 50 runs (127 to 158 atoms): 41 to 286 s each on 16 vCPUs (AMD EPYC, AMD EPYC 9755, Intel Xeon).", "r²SCAN+rVV10 single point in our DFT code, with a search for lower electronic states, 50 runs (127 to 158 atoms): 79 to 671 s each on 16 vCPUs (AMD EPYC, AMD EPYC 9755, Intel Xeon).", "search for low forms with the learned potential PET-MAD and D3(BJ), 12 runs (127 to 158 atoms): 1,360 to 5,930 s each on 16 vCPUs (AMD EPYC, Intel Xeon).", "search for low forms with the learned potential PET-MAD and D3(BJ), 2 runs (132 atoms): 2,909 to 4,368 s each on 32 vCPUs (AMD EPYC, Intel Xeon).", "rev-vdW-DF2 single point in our DFT code, with a search for lower electronic states, 5 runs (127 to 158 atoms): 91 to 159 s each on 16 vCPUs (AMD EPYC, AMD EPYC 9755).", "RPBE single point in our DFT code, with a search for lower electronic states, 5 runs (127 to 158 atoms): 67 to 114 s each on 16 vCPUs (AMD EPYC, AMD EPYC 9755).", "HSE06-D3(BJ) single point in our DFT code, with a search for lower electronic states, 5 runs (127 to 158 atoms): 18 to 25 s each on one H100.", "ωB97M-V single point in our DFT code, with a search for lower electronic states, 5 runs (127 to 158 atoms): 46 to 61 s each on one H100.", "search for a molecule's low forms with the learned potential OrbMol-v2, 4 runs (2 to 31 atoms): 13 to 507 s each on 8 vCPUs (AMD EPYC, Intel Xeon).", "r²SCAN+rVV10 relaxation of a molecule in our DFT code, with the learned potential OrbMol-v2 choosing the steps, 4 runs (2 to 31 atoms): 12 to 50 s each on 16 vCPUs (AMD EPYC).", "r²SCAN+rVV10 single point of a molecule in our DFT code, with a search for lower electronic states, 2 runs (15 to 31 atoms): 29 to 82 s each on 16 vCPUs (AMD EPYC).", "rev-vdW-DF2 single point of a molecule in our DFT code, with a search for lower electronic states, 2 runs (15 to 31 atoms): 20 to 40 s each on 16 vCPUs (AMD EPYC).", "RPBE single point of a molecule in our DFT code, with a search for lower electronic states, 2 runs (15 to 31 atoms): 13 to 26 s each on 16 vCPUs (AMD EPYC).", "HSE06-D3(BJ) single point of a molecule in our DFT code, with a search for lower electronic states, 2 runs (5 to 15 atoms): 12 to 19 s each on one H200.", "ωB97M-V single point of a molecule in our DFT code, with a search for lower electronic states, 2 runs (5 to 15 atoms): 14 to 22 s each on one H200.", "r²SCAN+rVV10 single point of a molecule in our DFT code, with a search for lower electronic states, 2 runs (2 to 5 atoms): 32 to 44 s each on 8 vCPUs (AMD EPYC).", "rev-vdW-DF2 single point of a molecule in our DFT code, with a search for lower electronic states, 2 runs (2 to 5 atoms): 18 to 20 s each on 8 vCPUs (AMD EPYC).", "RPBE single point of a molecule in our DFT code, with a search for lower electronic states, 2 runs (2 to 5 atoms): 9 to 12 s each on 8 vCPUs (AMD EPYC).", "HSE06-D3(BJ) single point of a molecule in our DFT code, with a search for lower electronic states (2 atoms): 19 s on 8 vCPUs (AMD EPYC).", "ωB97M-V single point of a molecule in our DFT code, with a search for lower electronic states (2 atoms): 66 s on 8 vCPUs (AMD EPYC).", "HSE06-D3(BJ) single point of a molecule in our DFT code, with a search for lower electronic states (31 atoms): 16 s on one H100.", "ωB97M-V single point of a molecule in our DFT code, with a search for lower electronic states (31 atoms): 42 s on one H100."]}